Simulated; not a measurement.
{"formula": "PbNiF6", "space_group": "R-3", "property": "shifts of the vibrations at Γ with pressure", "method": {"name": "harmonic modes at Γ, from force constants by displacements in r²SCAN+U, in cells with 2% less and more volume, with the shape and atoms relaxed, in the same magnetic order", "program": "The DFT code, with our own scripts for the modes and their slopes", "known_error": "We haven't tested a magnet's slopes against measurement, but in 14 insulators without moments, half of 62 measured slopes, all under 10 cm⁻¹ per GPa, were met within 0.4."}, "notes": ["A Grüneisen parameter is −d ln ν/d ln V, and a slope is that times the frequency over the bulk modulus, both at zero pressure and 0 K.", "In our tests, two codes' Grüneisen parameters differed by up to 0.15 for lines above 170 cm⁻¹, and mostly by up to 0.4 for those from 90 to 150, and none under 90 was compared. For a line near 90 cm⁻¹ that pressure softens fast, they were −5.9 and −4.4.", "Polar modes are taken at their transverse frequencies.", "The magnetic order lowers the symmetry, and so splits some lines. Their means are given.", "The vibrations are calculated without spin–orbit coupling, which can shift them with such heavy atoms.", "The remaining notes are on the crystal's structure and ground state.", "In our tests on five chlorides and bromides, the gap in r²SCAN with a U was up to 1.5 eV too narrow. We have tested no fluoride, whose gap may be several eV too narrow.", "r²SCAN+U can choose the wrong magnetic order, or give one to a crystal that really has none."], "structure": {"cell": {"a": 5.115, "c": 14.218}, "sites": [["Pb", "3a", 0, 0, 0], ["Ni", "3b", 0, 0, 0.5], ["F", "18f", 0.0096, 0.3573, 0.2485]], "relaxed_in": "r²SCAN+U (U = 2.4 eV on Ni)", "starting_structure": "a measured one from the Crystallography Open Database"}, "values": {"highest_mode_slope_cm-1_per_GPa": 1.7, "highest_mode_gruneisen_parameter": 0.09, "least_gruneisen_parameter_of_modes_from_50_cm-1": -0.6, "modes": [{"frequency_cm-1": 131, "symmetry": "Eu", "allowed_in": "infrared", "gruneisen_parameter": -0.6, "slope_cm-1_per_GPa": -2.5, "kinetic_energy_and_motion": "F 89%"}, {"frequency_cm-1": 135, "symmetry": "Eg", "allowed_in": "Raman", "gruneisen_parameter": 2.2, "slope_cm-1_per_GPa": 10.6, "kinetic_energy_and_motion": "F 100%"}, {"frequency_cm-1": 154, "symmetry": "Au", "allowed_in": "infrared", "gruneisen_parameter": 0.1, "slope_cm-1_per_GPa": 0.3, "kinetic_energy_and_motion": "F 72%, Pb 27%"}, {"frequency_cm-1": 168, "symmetry": "Eu", "allowed_in": "infrared", "gruneisen_parameter": 0.1, "slope_cm-1_per_GPa": 0.7, "kinetic_energy_and_motion": "F 43%, Ni 36%, Pb 21%"}, {"frequency_cm-1": 193, "symmetry": "Au", "allowed_in": "infrared", "gruneisen_parameter": 0.79, "slope_cm-1_per_GPa": 5.3, "kinetic_energy_and_motion": "F 60%, Ni 38%"}, {"frequency_cm-1": 232, "symmetry": "Ag", "allowed_in": "Raman", "gruneisen_parameter": 0.92, "slope_cm-1_per_GPa": 7.4, "kinetic_energy_and_motion": "F 100%"}, {"frequency_cm-1": 240, "symmetry": "Ag", "allowed_in": "Raman", "gruneisen_parameter": 2.21, "slope_cm-1_per_GPa": 18.4, "kinetic_energy_and_motion": "F 100%"}, {"frequency_cm-1": 271, "symmetry": "Eg", "allowed_in": "Raman", "gruneisen_parameter": 0.87, "slope_cm-1_per_GPa": 8.1, "kinetic_energy_and_motion": "F 100%"}, {"frequency_cm-1": 316, "symmetry": "Eu", "allowed_in": "infrared", "gruneisen_parameter": 0.88, "slope_cm-1_per_GPa": 9.6, "kinetic_energy_and_motion": "F 47%, Ni 45%; stretches Ni–F"}, {"frequency_cm-1": 319, "symmetry": "Au", "allowed_in": "infrared", "gruneisen_parameter": 1.31, "slope_cm-1_per_GPa": 14.5, "kinetic_energy_and_motion": "F 48%, Ni 42%; stretches Ni–F"}, {"frequency_cm-1": 419, "symmetry": "Eg", "allowed_in": "Raman", "gruneisen_parameter": 0.37, "slope_cm-1_per_GPa": 5.3, "kinetic_energy_and_motion": "F 100%; stretches Pb–F"}, {"frequency_cm-1": 490, "symmetry": "Au", "allowed_in": "infrared", "gruneisen_parameter": 0.22, "slope_cm-1_per_GPa": 3.8, "kinetic_energy_and_motion": "F 90%; stretches Pb–F and Ni–F"}, {"frequency_cm-1": 497, "symmetry": "Eu", "allowed_in": "infrared", "gruneisen_parameter": 0.25, "slope_cm-1_per_GPa": 4.4, "kinetic_energy_and_motion": "F 91%; stretches Pb–F and Ni–F"}, {"frequency_cm-1": 536, "symmetry": "Ag", "allowed_in": "Raman", "gruneisen_parameter": 0.09, "slope_cm-1_per_GPa": 1.7, "kinetic_energy_and_motion": "F 100%; stretches Pb–F and Ni–F"}], "bulk_modulus_GPa": 29, "percent_change_of_axes_for_1_percent_of_volume": {"a": 0.52, "c": -0.03}}, "ground_state": {"method": "r²SCAN+U", "program": "dft", "energy_above_hull_meV_per_atom": 0, "magnetic_order": "antiferromagnetic"}, "notes_on_the_results": {"notes": ["A separate calculation of its harmonic spectrum, by frozen waves, found no imaginary mode at its own wavevectors."]}, "run_times": {"this_property": ["r²SCAN+U relaxation in a fixed cell, 9 runs (16 atoms, 168 k-points, spin-polarised): from 30 s (1 step) to 2.5 min (3 steps) on 16 vCPUs, summing to 10 min.", "r²SCAN+U finite-difference Γ-point phonons with their ground state, 3 runs (16 atoms, 72 k-points, spin-polarised): 2.2 to 7.1 min each on 16 vCPUs, summing to 15 min.", "Together these used 6.6 vCPU-hours."]}}